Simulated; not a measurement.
{"formula": "CsLiNp2Se4", "space_group": "Cmcm", "property": "orbital make-up of the electronic states", "method": {"name": "r²SCAN+rVV10, with Löwdin's projections of the states", "program": "our DFT code", "known_error": "In our tests on 61 crystals, our DFT code and VASP agreed within 0.05 eV on a centre and 1 point on a share nine times in ten, but another choice of orbitals often changes a share by 10 to 60% of itself, and typically moves a centre by 0.1 eV, or by 0.3 for an early metal's d and 0.7 for a metal's p."}, "notes": ["Our DFT code projects the states on free atoms' orbitals, made orthogonal by Löwdin's method, and our own script averages over energy, so counts and shares are approximate.", "A shell's centre is the mean energy of the middle 80% of its filled states, over all its element's atoms, and its marks are the means around their 10% and 90% points. Its count includes its share of the bonds, so a formally empty shell has one too.", "Energies are from the valence-band top, and states are counted down to −12 eV, or −17 for Cs 5p, Np 6d and Se 4p. A shell may have gaps between its marks, so its centre is a mean and needn't be a level. Weight in a distant band can pull a mark far out, and the centre too.", "In reality the 5f states of Np are much changed by spin–orbit coupling and by correlation, which are left out, so their figures are only a rough guide.", "The shares of the highest filled and the lowest empty state are means over any states that are degenerate with them. Those within 0.3 eV can differ, since a flatter band nearby can outweigh that state.", "The rest of the states lies in shells that aren't named, such as most elements' outer s, or in no orbital, as between the atoms. Most metals' empty p shells aren't projected on, so their neighbours' counts and shares take in part of that weight.", "The empty d shell of Cs isn't projected on, so the other atoms' shares take in part of that weight.", "The d shell of Np is wide enough to take in part of the neighbours' states, so its weight in the filled states can be too high.", "These states are calculated without spin–orbit coupling, which would split Cs 5p and Se 4p, and could mix or swap the make-up of the band edges.", "The remaining notes are on the crystal's structure and ground state.", "A partly filled 5f shell has several states in r²SCAN, and a calculation can end in one that is up to 0.1 eV per atom above the lowest, with another gap and another ranking of the magnetic orders.", "The ground state's moments on neptunium are the spins alone, without the orbital moments that spin–orbit coupling brings. The real moments on neptunium, and their order, may be quite different, or they may vanish.", "r²SCAN puts the filled 5f levels of neptunium too high and the empty ones too low, so the real gap may be much wider than r²SCAN's.", "The ground state's band edges weren't searched for again with spin–orbit coupling, so its gap with that may be too wide. The ground state's two gaps alone don't show whether spin–orbit coupling has inverted the bands.", "With spin–orbit coupling a gap in r²SCAN+rVV10 is usually too narrow, unless the bands are inverted, so it needn't be nearer the real one than the gap without.", "r²SCAN+rVV10 can choose the wrong magnetic order, or give one to a crystal that really has none."], "structure": {"cell": {"a": 4.315, "b": 14.597, "c": 14.881}, "sites": [["Cs", "4c", 0, 0.1062, 0.25], ["Li", "4c", 0, 0.829, 0.25], ["Np", "8f", 0, 0.3671, 0.0592], ["Se", "4a", 0, 0, 0], ["Se", "4c", 0, 0.4159, 0.25], ["Se", "8f", 0, 0.2597, 0.6063]], "relaxed_in": "r²SCAN+rVV10", "starting_structure": "a calculated one from the Alexandria database"}, "values": {"filled_shells": {"Cs 5p": {"electrons_per_atom": 6.0, "centre_eV": -8.77, "lower_mark_eV": -9.0, "upper_mark_eV": -8.4}, "Np 6d": {"electrons_per_atom": 1.9, "centre_eV": null, "lower_mark_eV": null, "upper_mark_eV": -2.1}, "Np 5f": {"electrons_per_atom": 4.2, "centre_eV": -0.73, "lower_mark_eV": -2.0, "upper_mark_eV": -0.4}, "Se 4p": {"electrons_per_atom": 4.7, "centre_eV": -2.86, "lower_mark_eV": -4.0, "upper_mark_eV": -1.9}}, "shares_within_0.3_eV_of_the_valence_band_top_percent": {"Np 5f": 74, "Se 4p": 18, "Np 6d": 6, "the rest": 2}, "shares_within_0.3_eV_of_the_conduction_band_bottom_percent": {"Np 6d": 61, "Np 5f": 26, "Se 4p": 6, "the rest": 7}, "shares_of_the_highest_filled_state_percent": {"Np 5f": 77, "Se 4p": 22, "Np 6d": 1, "the rest": 1}, "shares_of_the_lowest_empty_state_percent": {"Np 6d": 72, "Np 5f": 14, "Se 4p": 4, "the rest": 9}}, "ground_state": {"method": "r²SCAN+rVV10", "program": "our DFT code", "energy_above_hull_meV_per_atom": 0, "magnetic_order": "antiferromagnetic"}, "notes_on_the_results": {"notes": ["Part of Np 6d lies far down, among the s bands, which pull its lower mark down to −12.9 eV, and can pull its centre too, which comes out at −4.24 eV, so neither is given as a value.", "The highest energy at which Cs 5p holds most of the states is −8.53 eV, and the next band begins 3.80 eV above that."]}, "run_times": {"this_property": ["Our DFT code, r²SCAN+rVV10 single point with density of states (32 atoms, 63 k-points, 208-point k-mesh for the density of states, spin-polarised): 6.3 min on 16 vCPUs (AMD EPYC)."]}}